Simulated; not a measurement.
{"formula": "Co5Si", "space_group": "C2/m", "property": "magnetic ground state among collinear orders", "method": {"name": "r²SCAN", "program": "dft", "known_error": "On metals of V to Ni other than oxides and halides in our tests, it told rightly whether a magnet has a net moment or is an antiferromagnet in 82 of 96, made strong magnets' net moments 14% too large on average, and gave moments to 13 of 22 that have no magnetic order. Its competing phases and elements may have used any of our builds. Put on one zero, their energies agreed within 0.13 meV per atom in nine of ten, but about one magnetic run in fifty ended in another state."}, "notes": ["The moments are spins alone, and a site's is that within a sphere whose radius is about 0.4 of its atom's shortest bond.", "A label such as Co3 counts that element's sites, in the structure's order.", "Moments that are too large can reverse the polarisation's sign, as they do in iron.", "r²SCAN puts the magnetic metals Cr, Fe and Co too low in energy beside many of their compounds, so one that has been made can seem unstable, most of all where that element is among its competing phases.", "In our tests r²SCAN made most magnetic metals' net moments too large, a few by over half. A weak moment can be several times too large, and even a large one may not be real."], "caution": "Some of these results are doubtful; see the notes after them.", "values": {"magnetic_order": "ferromagnetic", "kind_of_order_is_decided_in_this_method": true, "net_moment_μB_per_formula_unit": 8.35, "magnetisation_T": 1.5, "site_moments_μB": {"Co3": 1.71, "Co2": 1.69, "Co1": 2.11, "Si": -0.05}, "spin_polarisation_at_fermi_level_percent": -58, "list_of_orders": [{"order": "parallel spins", "energy_meV_per_magnetic_atom": 0}, {"order": "spins opposed in none of the Co1–Co3 pairs at 2.40 Å, none of the Co1–Co2 pairs at 2.41 Å, all of the Co3–Co3 pairs at 2.43 Å and none of the Co2–Co3 pairs at 2.46 Å", "energy_meV_per_magnetic_atom": 74}, {"order": "spins opposed in none of the Co1–Co3 pairs at 2.40 Å, half of the Co1–Co2 pairs at 2.41 Å, none of the Co3–Co3 pairs at 2.43 Å and half of the Co2–Co3 pairs at 2.46 Å", "energy_meV_per_magnetic_atom": 132}, {"order": "spins opposed in all of the Co1–Co3 pairs at 2.40 Å, none of the Co1–Co2 pairs at 2.41 Å, none of the Co3–Co3 pairs at 2.43 Å and none of the Co2–Co3 pairs at 2.46 Å", "energy_meV_per_magnetic_atom": 171}]}, "structure": {"cell": {"a": 8.799, "b": 2.8, "c": 5.546, "beta": 108.41}, "sites": [["Co", "2a", 0, 0, 0], ["Co", "4i", 0.3378, 0, 0.1746], ["Co", "4i", 0.3382, 0, 0.6644], ["Si", "2c", 0, 0, 0.5]], "relaxed_in": "r²SCAN", "starting_structure": "a calculated one from the Alexandria database"}, "ground_state": {"method": "r²SCAN", "program": "dft", "energy_above_hull_meV_per_atom": 39}, "notes_on_the_results": {"notes": ["By their coarse meshes of k-points, the list's energies can be several meV off.", "The polarisation is averaged over about 0.1 eV, and is negative since it favours the minority spin.", "The crystal's relaxation began in space group Cm with 6 atoms in the primitive cell, and ended within 0.03 Å of the higher symmetry of space group C2/m.", "This is the lowest state found from 32 collinear starts. The list's distances and energies, per Co, are from rougher runs with fewer k-points, on the structure relaxed from parallel spins. With the two compared states relaxed and with the full k-points, the best other state lies 65 meV per Co higher. The list leaves out further states, from +148 up."]}}